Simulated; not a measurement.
{"formula": "LaYO3", "space_group": "Pnma", "property": "point defect", "of": {"defect": "N on O's site", "site": ["O", "8d", 0.1937, 0.569, 0.692]}, "method": {"name": "r²SCAN supercell at one k-point, searched from several starting structures in PBEsol, corrected for its size, and set against HSE06's band edges", "program": "VASP 6.6.1, with our DFT code for the band edges and the permittivity, and pydefect 0.10.1 for the correction", "known_error": "Twenty-four acceptors' levels were 0.26 eV from measured ones on average, and mostly too deep; formation energies were 0.5 eV off for Schottky and Frenkel pairs, nearly all in halides, and a like calculation of neutral oxygen vacancies was 0.8 eV off."}, "notes": ["Only the nearest neighbours are listed, so longer bonds may be left out. An element's sites are numbered in the order in which the structure lists them.", "The remaining notes are on the crystal's structure and ground state.", "The gap in r²SCAN is typically 20 to 30% too narrow, by our tests."], "caution": "Some of these results are doubtful; see the notes after them.", "structure": {"cell": {"a": 6.089, "b": 8.526, "c": 5.884}, "sites": [["La", "4c", 0.049, 0.25, 0.4843], ["Y", "4a", 0, 0, 0], ["O", "4c", 0.4405, 0.25, 0.6296], ["O", "8d", 0.1937, 0.569, 0.692]], "relaxed_in": "r²SCAN", "starting_structure": "a calculated one from the Materials Project"}, "values": {"stable_charges": null, "transition_levels": null, "formation_energy_with_fermi_level_at_valence_band_top_eV": null, "formation_energy_with_fermi_level_in_mid_gap_eV": null}, "ground_state": {"method": "r²SCAN", "program": "our DFT code", "energy_above_hull_meV_per_atom": 16, "magnetic_order": "none"}, "notes_on_the_results": {"notes": ["Charges from +3 to −1 were calculated, in a supercell of 80 atoms whose images lie 11.8 Å apart. There, at one mean-value k-point, away from Γ, VASP relaxed 81 defect structures with PBEsol, and then, with r²SCAN, the best at each charge that the defect held. A relaxation stops, often at its first step in the second functional, once it is predicted to gain under 4 meV more in the first or 8 meV in the second, and that gain is counted. One that runs out of steps may have up to 50 meV left. The size correction (after Kumagai and Oba) uses a static permittivity of 29 to 58 by axis. Each of two sites of O had its own search through the charges. The numbers here are for the site O2, on which the defect costs least in PBEsol at a charge of −1.", "The band edges are HSE06's, by our DFT code, 6.3 eV apart. Aligned by the mean electrostatic potential, HSE06's valence-band top lies 0.73 eV below r²SCAN's, and its conduction-band bottom 0.56 eV above r²SCAN's, whose gap is 5.02 eV with the supercell's settings. Unless it is said below, a deep level stays put while those edges move, so its depth changes by that edge's shift.", "The defect's levels aren't settled, since at a charge of +2 a run didn't finish or didn't settle.", "The study goes on without counting those runs of the defect, so none of the numbers below is settled. As the Fermi level rises through the gap, the defect's charge goes from +3 to +2, then 0, then −1. (+3/+2) lies 1.30 eV above the valence-band top and 5.01 eV below the conduction-band bottom. (+2/0) lies 1.93 eV above the valence-band top and 4.39 eV below the conduction-band bottom. It takes more than one electron at once (negative U), and there the charge +1 lies 0.33 eV higher. (0/−1) lies 2.29 eV above the valence-band top and 4.02 eV below the conduction-band bottom. A missing state could only deepen the acceptor level.", "At a charge of −1, it has 2 Y at 2.25 to 2.28 Å and 3 La at 2.30 to 2.92 Å, where O had 2 Y at 2.25 Å and 2 La at 2.38 to 2.79 Å. At a charge of 0, with one unpaired electron and 71% of the atoms' spin on one N, it has 2 Y at 2.36 Å and 3 La at 2.36 to 2.84 Å, where O had 2 Y at 2.25 Å and 2 La at 2.38 to 2.79 Å. At a charge of +2, with one unpaired electron and 61% of the atoms' spin on one N, it has 1 O at 1.40 Å and 2 La at 2.52 to 2.56 Å, where O had 2 Y at 2.25 Å and 2 La at 2.38 to 2.79 Å (of which 2 Y are now 2.61 Å away), and lies 0.9 Å off the site, and one O atom has moved 0.8 Å towards the defect's site. At a charge of +3, it has 2 O at 1.46 to 1.51 Å and 1 La at 2.45 Å, where O had 2 Y at 2.25 Å and 2 La at 2.38 to 2.79 Å (of which 1 La is now 2.59 Å away and 2 Y are now 2.47 to 3.37 Å away), and lies 1.4 Å off the site.", "Formation energy, not settled: 1.05 eV with the Fermi level in mid-gap (−3.24 eV at the valence-band top and −2.11 eV at the conduction-band bottom), under the conditions of growth that favour the defect most, with chemical potentials, counted from the elements at 0 K, of −1.03 eV for N and −4.53 eV for O, in equilibrium with N₂ gas at 1000 K and 1 bar, solid Y₂O₃ from the Materials Project and solid YN from the Materials Project. Where the energy is below zero, the defect would form until it had moved the Fermi level. These energies put the crystal 16 meV per atom above its competing phases of other formulas, which is within the functional's error, so it is taken as level with them, which narrows the chemical potentials' range or fixes them.", "At a charge of 0 the defect can capture an electron from the conduction-band bottom, which frees 4.02 eV. Its luminescence isn't settled, since its levels aren't, so these numbers are only for information. The atoms then move, by 4.6 amu^½ Å in mass-weighted distance, and give 0.99 eV to phonons, so the emission peaks at 3.03 eV. Of that relaxation, 0.38 eV is the correction for the cell's size, mostly for the ions' polarisation beyond it. The motion and its forces are only those within the cell. By the forces that set off that motion, the phonons' mean energy is 48 meV, and so the Huang–Rhys factor is 21. That makes the band 0.51 eV wide at half its height in the cold, and 0.60 eV at 300 K. The two states' parabolas cross 2.3 eV up, which is the classical barrier to capture without light. Any error in HSE06's gap passes into these energies.", "At a charge of +2 at least one starting structure didn't settle, or rearranged the whole cell, and is left out. Much of the conduction-band bottom lies on La, whose 4f levels r²SCAN misplaces, so the defect's levels are less sure than usual.", "The levels on the other site are only for information, and are from r²SCAN's energies, counted from HSE06's valence-band top. On O1 it costs 0.04 eV more in mid-gap, and has (+3/0) at 1.74 eV; (0/−1) at 2.26 eV."]}, "run_times": {"this_property": ["Our DFT code, r²SCAN single point (20 atoms, 36 k-points): 6 s on 4 vCPUs (AMD EPYC 9R45).", "Our DFT code, HSE06 single point with band energies (20 atoms, 24 k-points, bands at 8 k-points): 1.9 min on 16 vCPUs (AMD EPYC).", "Our DFT code, r²SCAN single point with band energies (20 atoms, 64 k-points, bands at 4 k-points): 11 s on 4 vCPUs (AMD EPYC).", "Our DFT code, r²SCAN DFPT Γ-point phonons, permittivity and Born charges with their ground state (20 atoms, 36 k-points, further k-points of its own for the field's response): 5 s on one H100 GPU.", "pydefect, finite-size charge corrections, 82 runs: 2 to 3 s each on 4 vCPUs, summing to 2.9 min.", "Its runs, timed or not, include those on the perfect crystal, and any on an element, but not those behind its hull of competing phases."]}}